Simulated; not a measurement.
{"formula": "CuSiO3", "space_group": "Pmma", "property": "altermagnetism and spin splitting", "method": {"name": "r²SCAN+rVV10", "program": "dft", "known_error": "Its classing of a given order agreed with a second analysis for all 137 antiferromagnets in our tests, so it is as sure as the calculated order and structure."}, "notes": ["These values belong to the calculated collinear order, which may well not be the real one, and another order would have others.", "In the calculated order, spins are opposed in half of the Cu–Cu pairs at 2.83 Å. The real crystal's pattern can be another.", "The remaining notes are on the crystal's structure and ground state.", "A non-collinear magnetic order, of which none was calculated, may be lower.", "Without a U, the gap in r²SCAN+rVV10 of a compound with moments on an open d shell can be several times too narrow.", "r²SCAN+rVV10 can choose the wrong magnetic order, or give one to a crystal that really has none."], "structure": {"cell": {"a": 8.579, "b": 2.833, "c": 4.612}, "sites": [["Cu", "2a", 0, 0, 0], ["Si", "2f", 0.25, 0.5, 0.4125], ["O", "2e", 0.25, 0, 0.6014], ["O", "4j", 0.0938, 0.5, 0.2165]], "relaxed_in": "r²SCAN+rVV10", "starting_structure": "a calculated one from the Materials Project"}, "values": {"is_altermagnet": false, "largest_spin_moment_within_a_sphere_μB": 0.71, "best_other_order_less_best_altermagnet_meV_per_magnetic_atom": -0.8}, "ground_state": {"method": "r²SCAN+rVV10", "program": "dft", "energy_above_hull_meV_per_atom": 56, "magnetic_order": "antiferromagnetic"}, "notes_on_the_results": {"notes": ["It isn't an altermagnet, since a translation takes one spin's atoms to the other's, which makes the two spins' bands the same at every k-point. Of the orders that were searched, the best altermagnet lies 0.8 meV per Cu higher. That compares the best order of each sort on the structure and k-points of the search's rougher runs, and so leaves out what each gains by relaxing.", "The remaining notes are on the crystal's structure and ground state.", "An estimate puts this formula's other structure higher. It rests on a stored DFT result in the DFT code's r²SCAN, shifted by a fit to the scale of the DFT code's r²SCAN+rVV10. Only the shift depends on a structure that a learned potential relaxed."]}}